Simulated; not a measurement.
{"formula": "Ti2N", "space_group": "R-3m", "property": "relaxed structure and formation energy", "method": {"name": "r²SCAN", "program": "dft", "known_error": "On compounds other than oxides and halides in our tests, it missed measured formation enthalpies by 0.06 eV per atom and volumes by 1.6% on average. Its competing phases and elements may have used any of our builds. Put on one zero, their energies agreed within 0.13 meV per atom in nine of ten, but about one magnetic run in fifty ended in another state."}, "notes": ["A learned potential took the relaxation's first steps, and DFT finished it. No distortion of lower symmetry was looked for, except any that an order of spins or orbitals brings, so the crystal may be unstable against one.", "The hull is built from a list of measured and predicted phases of these elements, in the same method. Most of those were relaxed by a learned potential and then loosely by DFT, which in a few left the potential's cell as it was.", "In our tests the cohesive energies of 22 transition metals missed by 0.4 eV per atom on average, and a compound carries its elements' errors in proportion.", "The states at the Fermi level are averaged over about 0.1 eV.", "The formation energy is relative to ω-Ti (lower in r²SCAN than its usual form) and N₂ molecules."], "caution": "Some of these results are doubtful; see the notes after them.", "values": {"formation_energy_eV_per_atom": -1.381, "energy_above_hull_meV_per_atom": 77, "cohesive_energy_eV_per_atom": 6.1, "band_gap_eV": 0.0, "states_at_fermi_level_per_eV_per_atom": 0.41, "unenhanced_sommerfeld_coefficient_mJ_per_K2_per_mol_of_atoms": 0.96, "density_g_per_cm3": 4.87, "volume_Å3_per_atom": 12.47, "magnetic_order": "antiferromagnetic", "kind_of_order_is_decided_in_this_method": true, "net_moment_μB_per_formula_unit": 0.0, "dimensions_of_bonding": 3, "is_polar": false, "nearest_neighbours_Å": {"Ti–N": 2.07}, "neighbours": {"Ti": "3 N at 2.07 Å and 12 Ti (3 at 2.86, 6 at 3.00 and 3 at 3.06 Å)", "N": "6 Ti at 2.07 Å [NTi₆ octahedron]"}, "lowest_mixture_of_other_formulas": [{"formula": "Ti5N2", "space_group": "C2/c", "share_of_atoms": 0.583, "formation_energy_eV_per_atom": -1.22, "structure_is_from": "Alexandria"}, {"formula": "Ti3N2", "space_group": "R-3m", "share_of_atoms": 0.417, "formation_energy_eV_per_atom": -1.665, "structure_is_by_analogy": true}], "energy_above_that_mixture_meV_per_atom": 24}, "measured": ["Measured on Ti2N (P42/mnm): density 4.91 g/cm³ (X-ray density).", "Measured on Ti2N (P42/mnm): density 4.913 g/cm³ (X-ray density).", "Measured on Ti2N (P42/mnm): formation enthalpy -397.4 kJ/mol (handbook value quoted as experimental).", "Measured on Ti2N (I41/amd): volume 12.58 Å³/atom (diffraction)."], "structure": {"cell": {"a": 3.004, "c": 14.359}, "sites": [["Ti", "6c", 0, 0, 0.2543], ["N", "3a", 0, 0, 0]], "relaxed_in": "r²SCAN", "before_relaxation": {"source": "a calculated one from the Alexandria database", "space_group": "R-3m", "cell": {"a": 3.024, "c": 14.324}, "sites": [["Ti", "6c", 0, 0, 0.2544], ["N", "3a", 0, 0, 0]]}}, "notes_on_the_results": {"notes": ["Through its 3 N, Ti shares edges with 3 Ti, and corners with 9 Ti (Ti–N–Ti 93 to 180°).", "The crystal lies 77 meV per atom above another structure of this formula, a measured one (COD 1100031) in space group P4_2/mnm. That structure has a formation energy of −1.458 eV per atom and 12.3 Å³ per atom, and is listed with 6 atoms in its primitive cell. On its own mesh of k-points, that structure's gap is zero in r²SCAN.", "DFT often gives a metal weak moments that the real one lacks, so this one's may not be real."]}, "run_times": {"relaxation_and_ground_state": ["The learned potential PET-MAD, first guess at the structure, which DFT may not use (3 atoms): 12 s on 4 vCPUs (AMD EPYC).", "r²SCAN single point, 10 runs: from 4 s (3 atoms, 864 k-points, light settings) to 29 s (6 atoms, 432 k-points, spin-polarised, light settings) on 4 vCPUs, summing to 93 s.", "r²SCAN single point (6 atoms, 3,456 k-points, spin-polarised): 7 s on 16 vCPUs (AMD EPYC).", "r²SCAN relaxation, 2 runs (3 atoms, 1,323 k-points, spin-polarised, 7 steps): 22 to 26 s each on 4 vCPUs (AMD EPYC).", "r²SCAN relaxation, 3 runs: from 8 s (6 atoms, 675 k-points, spin-polarised, 5 steps) to 14 s (3 atoms, 5,324 k-points, 6 steps) on 16 vCPUs (AMD EPYC), summing to 33 s.", "r²SCAN single point with band energies (6 atoms, 3,456 k-points, bands at 315 k-points, spin-polarised): 10 s on 16 vCPUs (AMD EPYC).", "Together these used 24 vCPU-minutes."]}}